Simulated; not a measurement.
{"formula": "Sc3CrO6", "space_group": "R-3", "property": "the electronic and static permittivities, Born charges and optical vibrations at Γ", "method": {"name": "the dielectric response, starting from the crystal as relaxed in PBE+D3", "program": "our DFT code", "run_in": "PBE+D3", "as_run": ["Our DFT code calculated the response to a field and the vibrations at Γ by perturbation theory in PBE+D3, for the relaxed crystal, in its magnetic order and averaged over that order's domains."], "by_quantity": ["birefringence: PBE+D3, of the electrons alone, at long wavelengths; in size", "refractive index: PBE+D3, of the electrons alone, at long wavelengths"], "in_general": "Perturbation theory gives the electronic permittivity and, except in most magnets, the Born charges. Where it can't take the ground state's functional, another stands in. Harmonic vibrations give the ions' part. Against measurements, r²SCAN's electronic permittivity was typically 5% off (HSE06's 2%), at worst 31% high or 66% low, and the top frequency 3%. Across 120 crystals, r²SCAN's static permittivity was typically 4% off below 20, and 21% above. Our DFT code gives the electrons' response and force constants. A repeat uses VASP. Our own scripts take slopes where runs give only forces or Berry phases, impose symmetry and sum rules, find the modes, and apply Gonze and Lee's formulas."}, "notes": ["Our DFT code calculated the response to a field and the vibrations at Γ by perturbation theory in PBE+D3, for the relaxed crystal, in its magnetic order and averaged over that order's domains."], "structure": {"cell": {"a": 8.773, "c": 10.194}, "sites": [["Sc", "18f", 0.043, 0.2674, 0.2044], ["Cr", "3a", 0, 0, 0], ["Cr", "3b", 0, 0, 0.5], ["O", "18f", 0.0242, 0.2082, 0.4005], ["O", "18f", 0.0276, 0.1869, 0.8787]], "relaxed_in": "PBE+D3", "starting_structure": "a calculated one from the Alexandria database"}, "values": {"electronic_permittivity": 5.1, "static_permittivity": 14.8, "refractive_index": 2.258, "birefringence": 0.021, "lowest_optical_vibration_at_Γ_in_cm⁻¹": 160, "highest_vibration_at_Γ_without_the_longitudinal_shift_in_cm⁻¹": 677, "highest_vibration_at_Γ_with_the_longitudinal_shift_in_cm⁻¹": 710}, "notes_on_the_results": {"notes": ["Electronic permittivity ε∞, with the ions held: 5.13 in the plane of a and b and 5.04 along c, with a mean of 5.10. Well below the gap and above the vibrations, the mean gives a refractive index of 2.258, and the birefringence is 0.021, with the lower index for a field along c.", "Born charges in e, as means over directions: Sc +3.83, Cr1 +2.94 (principal values +2.58, +2.58 and +3.68), Cr2 +3.08 (principal values +2.26, +3.50 and +3.50), O1 −2.41 (principal values −3.15, −2.11 and −1.97), O2 −2.42 (principal values −3.13, −2.47 and −1.67).", "Static permittivity, with the ions free and the cell held: 15.1 in the plane of a and b and 14.1 along c, with a mean of 14.8. Of the 9.69 that the ions add to the mean, 1.78 comes from the vibration at 303 cm⁻¹ (kinetic energy 41% O, 32% Sc and 28% Cr), 1.44 from that at 389 cm⁻¹ (61% O, 21% Cr and 18% Sc) and 1.18 from that at 419 cm⁻¹ (60% O, 25% Cr and 15% Sc). The lowest vibration that adds 0.1 or more is at 234 cm⁻¹ (65% Sc, 18% O and 17% Cr), and adds 0.15. The polar vibrations' mean frequency, weighted by what each adds and taken over inverse squares, is 368 cm⁻¹.", "Optical vibrations at Γ, without the longitudinal shift, run from 160 to 677 cm⁻¹, and number 57. The lowest one's kinetic energy is 58% Sc, 29% O and 13% Cr, and the highest one's 98% O. With the field that a long polar wave brings, the highest frequency in any direction is 710 cm⁻¹, and that vibration's kinetic energy is 73% O and 20% Sc."]}, "run_times": {"this_calculation": ["Our DFT code, PBE+D3 DFPT Γ-point phonons, permittivity and Born charges with their ground state (40 atoms, 50 k-points, 144-point k-mesh for the field's response in a reduced basis, spin-polarised): 87 min on 32 vCPUs (Intel Xeon)."]}}